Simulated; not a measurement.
{"formula": "Pd6Bi2Te", "space_group": "Immm", "property": "orbital make-up of the electronic states", "method": {"name": "r²SCAN, with Löwdin's projections of the states", "program": "our DFT code", "known_error": "In our tests on 61 crystals, our DFT code and VASP agreed within 0.05 eV on a centre and 1 point on a share nine times in ten, but another choice of orbitals often changes a share by 10 to 60% of itself, and typically moves a centre by 0.1 eV, or by 0.3 for an early metal's d and 0.7 for a metal's p."}, "notes": ["Our DFT code projects the states on free atoms' orbitals, made orthogonal by Löwdin's method, and our own script averages over energy, so counts and shares are approximate.", "A shell's centre is the mean energy of the middle 80% of its filled states, over all its element's atoms, and its marks are the means around their 10% and 90% points. Its count includes its share of the bonds, so a formally empty shell has one too.", "Energies are from the Fermi level, and states are counted down to −12 eV, or −17 for Bi 6s, Bi 6p, Te 5s and Te 5p. A shell may have gaps between its marks, so its centre is a mean and needn't be a level. Weight in a distant band can pull a mark far out, and the centre too.", "Densities of states are of both spins, and are converged to about 5%, except beside narrow peaks and in dips. Those at the Fermi level are averaged over about 0.1 eV, so beside a steep edge they take in its tail.", "The rest of the states lies in shells that aren't named, such as most elements' outer s, or in no orbital, as between the atoms. Most metals' empty p shells aren't projected on, so their neighbours' counts and shares take in part of that weight.", "These states are calculated without spin–orbit coupling, which would split Bi 6p and Te 5p."], "values": {"filled_shells": {"Pd 4d": {"electrons_per_atom": 9.3, "centre_eV": -2.92, "lower_mark_eV": -4.7, "upper_mark_eV": -1.5}, "Bi 6s": {"electrons_per_atom": 1.7, "centre_eV": -11.47, "lower_mark_eV": -12.5, "upper_mark_eV": -4.7}, "Bi 6p": {"electrons_per_atom": 3.1, "centre_eV": -3.84, "lower_mark_eV": -5.7, "upper_mark_eV": -0.7}, "Te 5s": {"electrons_per_atom": 1.8, "centre_eV": -12.48, "lower_mark_eV": -13.5, "upper_mark_eV": -5.0}, "Te 5p": {"electrons_per_atom": 4.0, "centre_eV": -4.81, "lower_mark_eV": -6.5, "upper_mark_eV": -0.8}}, "states_at_the_fermi_level_per_eV_per_atom": 0.44, "mean_states_per_eV_per_atom_in_ranges_from_the_fermi_level": {"−1.5 to 0 eV": 0.56, "−0.3 to 0 eV": 0.4, "0 to 0.3 eV": 0.57, "0 to 1.5 eV": 0.42}, "shares_at_the_fermi_level_percent": {"Pd 4d": 48, "Bi 6p": 25, "Te 5p": 12, "Bi 6s": 2, "Te 5s": 1, "the rest": 11}, "states_at_the_fermi_level_per_eV_per_atom_of_its_element": {"Pd 4d": 0.32, "Bi 6s": 0.047, "Bi 6p": 0.49, "Te 5s": 0.048, "Te 5p": 0.47}}, "structure": {"cell": {"a": 3.44, "b": 7.75, "c": 13.239}, "sites": [["Pd", "4g", 0, 0.2212, 0], ["Pd", "8l", 0, 0.2065, 0.3342], ["Bi", "4i", 0, 0, 0.165], ["Te", "2c", 0.5, 0.5, 0]], "relaxed_in": "r²SCAN", "starting_structure": "a calculated one from the Alexandria database"}, "ground_state": {"method": "r²SCAN", "program": "our DFT code", "energy_above_hull_meV_per_atom": 103, "magnetic_order": "none"}, "notes_on_the_results": {"notes": ["Within 1.5 eV of the Fermi level the density of states, per eV and atom and averaged over about 0.1 eV, is highest (1.07) at the lower end of that range. Within 1.5 eV of the Fermi level it is lowest (0.30) at +1.25 eV."]}, "run_times": {"this_property": ["Our DFT code, r²SCAN single point with density of states (9 atoms, 11×11×11 k-mesh, 20×20×20 k-mesh for the density of states): 2.8 min on 16 vCPUs (Intel Xeon)."]}}